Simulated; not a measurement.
{"formula": "MoO3", "space_group": "Pc", "property": "infrared spectrum", "method": {"name": "r²SCAN+rVV10, from the harmonic vibrations at Γ and the Born charges, with the response to a field in r²SCAN", "program": "dft", "known_error": "In our tests of r²SCAN on 200 measured infrared and Raman lines of 41 crystals, half of the frequencies were within 1.6% and nine in ten within 7%, soft ones worst, but no intensity was compared with a measurement."}, "notes": ["By symmetry, the optical modes are 22A′ + 23A″, seen in both Raman and infrared spectra.", "Only a few kinds of bond are examined in naming a mode's motion, so it may also stretch others.", "The lines are at their harmonic, transverse frequencies. Stability away from Γ wasn't calculated. Intensities are areas, averaged over directions and for a mole of the formula as it's written. A relative one has the largest as 100. Brackets give the direction of the field that is absorbed. Only the main shares of the kinetic energy are given.", "The remaining notes are on the crystal's structure and ground state.", "The gap in r²SCAN+rVV10 is typically 20 to 30% too narrow, by our tests."], "caution": "Some of these results are doubtful; see the notes after them.", "structure": {"cell": {"a": 8.363, "b": 4.878, "c": 5.328, "beta": 112.34}, "sites": [["Mo", "2a", 0, 0.23, 0], ["Mo", "2a", 0.4989, 0.2696, 0.2446], ["O", "2a", -0.024, 0.5398, 0.1695], ["O", "2a", 0.107, -0.0299, 0.8019], ["O", "2a", 0.2937, 0.39, 0.1203], ["O", "2a", 0.482, 0.0244, 0.9339], ["O", "2a", 0.6026, 0.5064, 1.0299], ["O", "2a", 0.8024, 0.0815, 0.8817]], "relaxed_in": "r²SCAN+rVV10", "starting_structure": "a calculated one from the Materials Project"}, "values": {"infrared_active_lines": 45, "strongest_line_cm-1": 645, "its_intensity_km_per_mol": 1355, "total_intensity_km_per_mol": 7402, "highest_polar_longitudinal_frequency_cm-1": 1022, "lines": [{"frequency_cm-1": 46, "symmetry": "A″ (∥ b)", "relative_intensity": 0, "raman_active": true, "kinetic_energy": "Mo 70%, O 30%"}, {"frequency_cm-1": 64, "symmetry": "A′ (⊥ b)", "relative_intensity": 0, "raman_active": true, "kinetic_energy": "Mo 57%, O 43%"}, {"frequency_cm-1": 81, "symmetry": "A′ (⊥ b)", "relative_intensity": 0, "raman_active": true, "kinetic_energy": "O 84%, Mo 16%"}, {"frequency_cm-1": 103, "symmetry": "A′ (⊥ b)", "relative_intensity": 0, "raman_active": true, "kinetic_energy": "O 80%, Mo 20%"}, {"frequency_cm-1": 104, "symmetry": "A″ (∥ b)", "relative_intensity": 0, "raman_active": true, "kinetic_energy": "Mo 76%, O 24%"}, {"frequency_cm-1": 115, "symmetry": "A″ (∥ b)", "relative_intensity": 29, "raman_active": true, "kinetic_energy": "Mo 59%, O 41%"}, {"frequency_cm-1": 136, "symmetry": "A′ (⊥ b)", "relative_intensity": 0, "raman_active": true, "kinetic_energy": "Mo 70%, O 30%"}, {"frequency_cm-1": 188, "symmetry": "A″ (∥ b)", "relative_intensity": 6, "raman_active": true, "kinetic_energy": "O 68%, Mo 32%"}, {"frequency_cm-1": 197, "symmetry": "A″ (∥ b)", "relative_intensity": 9, "raman_active": true, "kinetic_energy": "O 67%, Mo 33%"}, {"frequency_cm-1": 209, "symmetry": "A′ (⊥ b)", "relative_intensity": 0, "raman_active": true, "kinetic_energy": "O 92%"}, {"frequency_cm-1": 211, "symmetry": "A″ (∥ b)", "relative_intensity": 0, "raman_active": true, "kinetic_energy": "O 95%"}, {"frequency_cm-1": 224, "symmetry": "A′ (⊥ b)", "relative_intensity": 2, "raman_active": true, "kinetic_energy": "O 84%, Mo 16%"}, {"frequency_cm-1": 236, "symmetry": "A′ (⊥ b)", "relative_intensity": 7, "raman_active": true, "kinetic_energy": "O 67%, Mo 33%"}, {"frequency_cm-1": 241, "symmetry": "A″ (∥ b)", "relative_intensity": 9, "raman_active": true, "kinetic_energy": "O 86%"}, {"frequency_cm-1": 247, "symmetry": "A′ (⊥ b)", "relative_intensity": 36, "raman_active": true, "kinetic_energy": "O 78%, Mo 22%"}, {"frequency_cm-1": 262, "symmetry": "A′ (⊥ b)", "relative_intensity": 0, "raman_active": true, "kinetic_energy": "O 82%, Mo 18%"}, {"frequency_cm-1": 278, "symmetry": "A′ (⊥ b)", "relative_intensity": 6, "raman_active": true, "kinetic_energy": "O 85%"}, {"frequency_cm-1": 284, "symmetry": "A″ (∥ b)", "relative_intensity": 18, "raman_active": true, "kinetic_energy": "O 79%, Mo 21%"}, {"frequency_cm-1": 293, "symmetry": "A″ (∥ b)", "relative_intensity": 13, "raman_active": true, "kinetic_energy": "O 78%, Mo 22%"}, {"frequency_cm-1": 296, "symmetry": "A′ (⊥ b)", "relative_intensity": 19, "raman_active": true, "kinetic_energy": "O 64%, Mo 36%"}, {"frequency_cm-1": 306, "symmetry": "A′ (⊥ b)", "relative_intensity": 18, "raman_active": true, "kinetic_energy": "O 72%, Mo 28%"}, {"frequency_cm-1": 312, "symmetry": "A″ (∥ b)", "relative_intensity": 1, "raman_active": true, "kinetic_energy": "O 79%, Mo 21%"}, {"frequency_cm-1": 315, "symmetry": "A″ (∥ b)", "relative_intensity": 2, "raman_active": true, "kinetic_energy": "O 89%"}, {"frequency_cm-1": 346, "symmetry": "A′ (⊥ b)", "relative_intensity": 3, "raman_active": true, "kinetic_energy": "O 85%, Mo 15%"}, {"frequency_cm-1": 361, "symmetry": "A′ (⊥ b)", "relative_intensity": 3, "raman_active": true, "kinetic_energy": "O 84%, Mo 16%"}, {"frequency_cm-1": 387, "symmetry": "A″ (∥ b)", "relative_intensity": 1, "raman_active": true, "kinetic_energy": "O 74%, Mo 26%"}, {"frequency_cm-1": 390, "symmetry": "A″ (∥ b)", "relative_intensity": 0, "raman_active": true, "kinetic_energy": "O 77%, Mo 23%"}, {"frequency_cm-1": 429, "symmetry": "A′ (⊥ b)", "relative_intensity": 2, "raman_active": true, "kinetic_energy": "O 93%"}, {"frequency_cm-1": 431, "symmetry": "A′ (⊥ b)", "relative_intensity": 4, "raman_active": true, "kinetic_energy": "O 94%"}, {"frequency_cm-1": 435, "symmetry": "A″ (∥ b)", "relative_intensity": 8, "raman_active": true, "kinetic_energy": "O 88%"}, {"frequency_cm-1": 444, "symmetry": "A″ (∥ b)", "relative_intensity": 0, "raman_active": true, "kinetic_energy": "O 86%"}, {"frequency_cm-1": 449, "symmetry": "A″ (∥ b)", "relative_intensity": 0, "raman_active": true, "kinetic_energy": "O 72%, Mo 28%"}, {"frequency_cm-1": 463, "symmetry": "A″ (∥ b)", "relative_intensity": 0, "raman_active": true, "kinetic_energy": "O 83%, Mo 17%"}, {"frequency_cm-1": 599, "symmetry": "A″ (∥ b)", "relative_intensity": 73, "raman_active": true, "kinetic_energy": "O 94%", "motion": "stretches Mo–O"}, {"frequency_cm-1": 601, "symmetry": "A″ (∥ b)", "relative_intensity": 84, "raman_active": true, "kinetic_energy": "O 95%", "motion": "stretches Mo–O"}, {"frequency_cm-1": 645, "symmetry": "A′ (⊥ b)", "relative_intensity": 100, "raman_active": true, "kinetic_energy": "O 94%", "motion": "stretches Mo–O"}, {"frequency_cm-1": 662, "symmetry": "A′ (⊥ b)", "relative_intensity": 34, "raman_active": true, "kinetic_energy": "O 92%", "motion": "stretches Mo–O"}, {"frequency_cm-1": 711, "symmetry": "A′ (⊥ b)", "relative_intensity": 5, "raman_active": true, "kinetic_energy": "O 80%, Mo 20%", "motion": "stretches Mo–O"}, {"frequency_cm-1": 731, "symmetry": "A′ (⊥ b)", "relative_intensity": 5, "raman_active": true, "kinetic_energy": "O 78%, Mo 22%", "motion": "stretches Mo–O"}, {"frequency_cm-1": 884, "symmetry": "A″ (∥ b)", "relative_intensity": 9, "raman_active": true, "kinetic_energy": "O 86%", "motion": "stretches Mo–O"}, {"frequency_cm-1": 894, "symmetry": "A″ (∥ b)", "relative_intensity": 1, "raman_active": true, "kinetic_energy": "O 85%, Mo 15%", "motion": "stretches Mo–O"}, {"frequency_cm-1": 946, "symmetry": "A′ (⊥ b)", "relative_intensity": 32, "raman_active": true, "kinetic_energy": "O 88%", "motion": "stretches Mo–O"}, {"frequency_cm-1": 987, "symmetry": "A″ (∥ b)", "relative_intensity": 2, "raman_active": true, "kinetic_energy": "O 95%", "motion": "stretches Mo–O"}, {"frequency_cm-1": 1006, "symmetry": "A″ (∥ b)", "relative_intensity": 0, "raman_active": true, "kinetic_energy": "O 96%", "motion": "stretches Mo–O"}, {"frequency_cm-1": 1021, "symmetry": "A′ (⊥ b)", "relative_intensity": 0, "raman_active": true, "kinetic_energy": "O 86%", "motion": "stretches Mo–O"}]}, "ground_state": {"method": "r²SCAN+rVV10", "program": "dft", "energy_above_hull_meV_per_atom": 79, "magnetic_order": "none"}, "notes_on_the_results": {"notes": ["The second strongest line, at 601 cm⁻¹, is 84% as strong as the strongest, so a small error could make them change places.", "The Born charges, as means over directions and each element's atoms, are 7.01 for Mo and −2.34 for O. A line's dipole needn't follow from the mean Born charges, since their principal values run from 3.72 to 9.10 for Mo and from −6.93 to −0.64 for O.", "In this method a strain lowers the structure's energy, so it is mechanically unstable, and these values are for it undistorted.", "The remaining notes are on the crystal's structure and ground state.", "The crystal's relaxation moved far from the starting structure.", "The crystal lies 79 meV per atom above another structure of this formula, in space group P2_1/c.", "Another structure of this formula, a measured one (COD 9014987) in space group Pnma, lies 55 meV per atom below the crystal."]}, "run_times": {"this_property": ["r²SCAN+rVV10 finite-difference Γ-point phonons with their ground state (16 atoms, 72 k-points): 2.4 min on 16 vCPUs (AMD EPYC).", "r²SCAN DFPT permittivity and Born charges with their ground state (16 atoms, 72 k-points, further k-points of its own for the field's response): 60 s on 16 vCPUs (AMD EPYC).", "Together these used 54 vCPU-minutes."]}}